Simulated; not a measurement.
{"material": "TiN(001) on MoSi₂(001) (molybdenum disilicide structure)", "family": "metal films on silicides and a germanide", "design": {"metal": "TiN(001)", "substrate": "MoSi2(001)"}, "interface": "TiN(001) on MoSi₂(001) (molybdenum disilicide structure)", "metal_structure": "rock salt", "model": "A clean film on a clean face, at 0 K. It is strained to a common cell with at least six of its atoms to a layer, and never to a smaller one or a multiple of that, even where the two lattices match, so it usually meets the face at many different sites. The work of adhesion is the work to part them, or twice the metal's surface energy if that is less. The contact angle follows from it by the Young–Dupré equation.", "method": "r²SCAN+rVV10 with PAW at 450 eV, in the DFT code. The learned potential PET-MAD searched for the face's reconstruction and the film's placing, and DFT relaxed the lowest that it found, with the ceramic's lower half held and the film's outer layers rigid. There is no dipole correction. The metal's surface energy is for the film's own strain, by r²SCAN+rVV10, with its own PAW datasets and a smooth cutoff centred on 510 eV. The crystal was strained in the plane as the film is, and its planes' spacing was relaxed. A slab of eight such planes, with one cell in the plane and so no room to reconstruct, was relaxed, and counted from that crystal. With no strain that method gives 1.77 J/m², against 1.78 at 450 eV in the DFT code. Each material's crystal, the ceramic's surface energy and an insulator's band edges were calculated once beforehand, and aren't among this design's timed runs. The crystals and edges are from the DFT code, and a surface energy whose method isn't given above is from the DFT code.", "check_against_measurements": {"summary": "No measurement of wetting was found for these crystals, so the values are unchecked. On insulating oxides and halides, the same method's changes were 0.73 J/m² off, against 0.84 for predicting none.", "properties": {}}, "warnings": ["The film is perfectly ordered, and none of its elements is let gather at a face. Its contact angle is only formal."], "caution": "Some of these results are doubtful; see the notes after them.", "work_of_adhesion_J_per_m2": 1.88, "work_to_part_J_per_m2": 1.88, "work_to_part_before_sides_relax_J_per_m2": 3.35, "work_to_part_by_PET_MAD_J_per_m2": 1.0, "given_back_as_sides_relax_J_per_m2": {"film": 1.38, "ceramic": 0.09}, "contact_angle_degrees": 76, "metal_surface_energy_J_per_m2": 1.52, "ceramic_surface_energy_mean_of_both_faces_J_per_m2": 2.74, "first_layer_above_highest_ceramic_atom_angstrom": 2.32, "first_layer_to_nearest_ceramic_atom": {"N–Si": {"least_angstrom": 1.89, "mean_angstrom": 2.8, "film_atoms": 5, "film_atoms_near_the_least": 1, "near_means_within_angstrom": 0.35}, "N–Mo": {"least_angstrom": 3.88, "mean_angstrom": 3.98, "film_atoms": 5, "film_atoms_near_the_least": 5, "near_means_within_angstrom": 0.35}, "Ti–Si": {"least_angstrom": 2.53, "mean_angstrom": 2.63, "film_atoms": 5, "film_atoms_near_the_least": 5, "near_means_within_angstrom": 0.35}, "Ti–Mo": {"least_angstrom": 3.27, "mean_angstrom": 3.75, "film_atoms": 5, "film_atoms_near_the_least": 2, "near_means_within_angstrom": 0.35}}, "in_the_top_angstrom_of_a_cell_of_the_bare_face": "1 Si", "area_angstrom2": 40.9, "film_principal_strains": [-0.043, -0.043], "angle_as_laid_between_film_shortest_in_plane_bond_and_face_shortest_repeat_degrees": 18.4, "k_mesh": [4, 4, 1], "crystals": ["MoSi₂ is indexed in I4/mmm, with a = 3.197 Å, c = 7.811 Å, as DFT relaxed it. It started from the Crystallography Open Database's entry 1010282, which PET-MAD relaxed first."], "structure_relaxed_by_PET_MAD": {"cell_angstrom": [[6.393, 0.0, 0.0], [0.0, 6.393, 0.0], [0.0, 0.0, 30.333]], "elements": ["Si", "Si", "Si", "Si", "Mo", "Mo", "Mo", "Mo", "Si", "Si", "Si", "Si", "Si", "Si", "Si", "Si", "Mo", "Mo", "Mo", "Mo", "Si", "Si", "Si", "Si", "Si", "Si", "Si", "Si", "Mo", "Mo", "Mo", "Mo", "Si", "Si", "Si", "Si", "Ti", "Ti", "Ti", "Ti", "Ti", "N", "N", "N", "N", "N", "Ti", "Ti", "Ti", "Ti", "Ti", "N", "N", "N", "N", "N", "Ti", "Ti", "Ti", "Ti", "Ti", "N", "N", "N", "N", "N", "Ti", "Ti", "Ti", "Ti", "Ti", "N", "N", "N", "N", "N"], "positions_angstrom": [[1.598, 1.599, 5.5], [1.598, 4.795, 5.5], [4.795, 1.599, 5.5], [4.795, 4.795, 5.5], [0.0, 0.0, 6.724], [0.0, 3.197, 6.724], [3.197, 0.0, 6.724], [3.197, 3.197, 6.724], [1.599, 1.599, 8.0], [1.599, 4.795, 8.0], [4.795, 1.599, 8.0], [4.795, 4.795, 8.0], [0.0, 0.0, 9.302], [0.0, 3.197, 9.302], [3.197, 0.0, 9.302], [3.197, 3.197, 9.302], [1.598, 1.598, 10.603], [1.598, 4.795, 10.603], [4.795, 1.598, 10.603], [4.795, 4.795, 10.603], [-0.001, -0.001, 11.896], [-0.002, 3.196, 11.895], [3.2, -0.001, 11.888], [3.196, 3.203, 11.892], [1.596, 1.602, 13.213], [1.581, 4.787, 13.204], [4.799, 1.615, 13.202], [4.815, 4.782, 13.235], [0.011, 0.006, 14.48], [0.003, 3.17, 14.506], [3.211, 0.005, 14.422], [3.175, 3.213, 14.477], [1.724, 1.547, 15.809], [1.617, 4.886, 15.714], [4.684, 1.584, 15.711], [4.784, 4.765, 15.804], [7.492, 6.008, 18.31], [4.933, 4.743, 18.45], [8.789, 3.555, 17.771], [6.142, 8.594, 17.724], [10.086, 7.337, 18.329], [6.882, 4.041, 18.381], [4.268, 2.866, 18.429], [8.149, 7.93, 17.675], [5.604, 6.722, 18.397], [9.42, 5.392, 18.438], [9.416, 5.402, 20.538], [6.882, 4.107, 20.495], [4.305, 2.848, 20.53], [8.134, 7.986, 20.712], [5.599, 6.707, 20.51], [7.51, 6.059, 20.467], [4.957, 4.768, 20.538], [8.784, 3.481, 20.565], [6.236, 8.606, 20.566], [10.05, 7.336, 20.471], [7.509, 6.046, 22.72], [4.952, 4.768, 22.72], [8.788, 3.489, 22.72], [6.23, 8.604, 22.72], [10.066, 7.325, 22.72], [6.87, 4.128, 22.72], [4.312, 2.85, 22.72], [8.148, 7.964, 22.72], [5.591, 6.686, 22.72], [9.427, 5.407, 22.72], [9.427, 5.407, 24.833], [6.87, 4.128, 24.833], [4.312, 2.85, 24.833], [8.148, 7.964, 24.833], [5.591, 6.686, 24.833], [7.509, 6.046, 24.833], [4.952, 4.768, 24.833], [8.788, 3.489, 24.833], [6.23, 8.604, 24.833], [10.066, 7.325, 24.833]]}, "structure_relaxed_by_DFT": {"cell_angstrom": [[6.393, 0.0, 0.0], [0.0, 6.393, 0.0], [0.0, 0.0, 30.333]], "elements": ["Si", "Si", "Si", "Si", "Mo", "Mo", "Mo", "Mo", "Si", "Si", "Si", "Si", "Si", "Si", "Si", "Si", "Mo", "Mo", "Mo", "Mo", "Si", "Si", "Si", "Si", "Si", "Si", "Si", "Si", "Mo", "Mo", "Mo", "Mo", "Si", "Si", "Si", "Si", "Ti", "Ti", "Ti", "Ti", "Ti", "N", "N", "N", "N", "N", "Ti", "Ti", "Ti", "Ti", "Ti", "N", "N", "N", "N", "N", "Ti", "Ti", "Ti", "Ti", "Ti", "N", "N", "N", "N", "N", "Ti", "Ti", "Ti", "Ti", "Ti", "N", "N", "N", "N", "N"], "positions_angstrom": [[1.598, 1.599, 5.5], [1.598, 4.795, 5.5], [4.795, 1.599, 5.5], [4.795, 4.795, 5.5], [0.0, 0.0, 6.724], [0.0, 3.197, 6.724], [3.197, 0.0, 6.724], [3.197, 3.197, 6.724], [1.599, 1.599, 8.0], [1.599, 4.795, 8.0], [4.795, 1.599, 8.0], [4.795, 4.795, 8.0], [0.0, 0.0, 9.302], [0.0, 3.197, 9.302], [3.197, 0.0, 9.302], [3.197, 3.197, 9.302], [1.598, 1.598, 10.603], [1.598, 4.795, 10.603], [4.795, 1.598, 10.603], [4.795, 4.795, 10.603], [-0.004, 0.004, 11.92], [0.001, 3.197, 11.92], [3.199, -0.001, 11.907], [3.193, 3.205, 11.912], [1.593, 1.605, 13.217], [1.571, 4.796, 13.225], [4.8, 1.629, 13.225], [4.818, 4.783, 13.249], [0.014, 0.013, 14.51], [-0.001, 3.157, 14.559], [3.217, 0.02, 14.45], [3.154, 3.23, 14.522], [1.726, 1.552, 15.828], [1.584, 4.894, 15.728], [4.667, 1.591, 15.737], [4.776, 4.759, 15.82], [7.524, 5.976, 18.205], [4.932, 4.715, 18.38], [8.79, 3.508, 17.688], [6.179, 8.56, 17.698], [10.096, 7.317, 18.226], [6.892, 4.011, 18.37], [4.278, 2.84, 18.39], [8.159, 7.919, 17.716], [5.612, 6.684, 18.366], [9.434, 5.35, 18.415], [9.422, 5.362, 20.46], [6.892, 4.066, 20.431], [4.309, 2.806, 20.438], [8.148, 7.943, 20.622], [5.607, 6.672, 20.435], [7.513, 6.016, 20.415], [4.971, 4.741, 20.493], [8.795, 3.44, 20.523], [6.24, 8.568, 20.52], [10.057, 7.287, 20.425], [7.516, 6.009, 22.662], [4.959, 4.73, 22.662], [8.795, 3.452, 22.662], [6.238, 8.566, 22.662], [10.074, 7.288, 22.662], [6.877, 4.091, 22.662], [4.32, 2.812, 22.662], [8.156, 7.927, 22.662], [5.598, 6.648, 22.662], [9.434, 5.37, 22.662], [9.434, 5.37, 24.774], [6.877, 4.091, 24.774], [4.32, 2.812, 24.774], [8.156, 7.927, 24.774], [5.598, 6.648, 24.774], [7.516, 6.009, 24.774], [4.959, 4.73, 24.774], [8.795, 3.452, 24.774], [6.238, 8.566, 24.774], [10.074, 7.288, 24.774]]}, "notes_on_the_results": {"warnings": ["The first layer has been pulled out of shape. For 2 of its 5 Ti and 1 of its 5 N, the nearest atom of the film's other layers is 2.82 to 2.91 Å away, against 2.11 Å as it was laid. Parting the film just behind that layer wasn't calculated.", "To fit the cell, the film's area is reduced by over 5%. The metal's surface energy is that strained film's. The comparison with measurements used unstrained ones, so it doesn't test this one.", "The work to part, the contact angle and any cap on the work of adhesion are the strained film's too. A thick film or a drop would shed the strain, and its values would need a less strained cell."]}, "run_times": ["search of a film's placings with PET-MAD (76 atoms): 58 s on 16 vCPUs (AMD EPYC).", "r²SCAN+rVV10 relaxation of a slab, 5 runs (36 to 76 atoms): 57 to 253 s each on 16 vCPUs (AMD EPYC, Intel Xeon).", "r²SCAN+rVV10 relaxation of a metal's crystal and slab, 2 runs (16 atoms): 58 to 81 s each on 16 vCPUs (AMD EPYC, Intel Xeon)."]}